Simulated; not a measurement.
{"formula": "C17H11BCl2F2N2O2", "space_group": "P-1", "property": "effective masses", "method": {"name": "r²SCAN+rVV10 without spin–orbit coupling or phonons, as the bare bands' conductivity masses, averaged over each edge's carriers at 300 K", "program": "The DFT code and BoltzTraP2 26.3.1"}, "notes": ["A carrier's mass is the harmonic mean over directions.", "The distance to the next band is the least at one k-point, among the states within 0.1 eV of the edge.", "A density-of-states mass gives the effective density of states at 300 K, and can lie under the conductivity mass where a band isn't parabolic.", "Values are capped at 50 mₑ. A heavier mass is only rough, and the interpolation's noise can make it far too light.", "Coordinates of k are in the reciprocal axes of the conventional cell."], "caution": "The crystal's structure or ground state is in some doubt; see the notes after the results.", "values": {"electron_mass_mₑ": 8.9, "electron_masses_by_direction_mₑ": {"at 17° from [1−1−1]": 5.9, "at 20° from [01−1]": 7.4, "at 26° from the normal to the bc plane": 29}, "electron_density_of_states_mass_mₑ": 9.0, "effective_density_of_conduction_states_at_300_K_per_cm3": 6.8e+20, "conduction_bottom_at": "near k = (0.37, −0.25, 0.25)", "distance_to_the_next_conduction_band_eV": 0.01, "hole_mass_mₑ": 28, "hole_masses_by_direction_mₑ": {"at 12° from [11−1]": 17, "at 22° from [111]": 25, "at 14° from [1−10]": "over 50"}, "hole_density_of_states_mass_mₑ": 12, "effective_density_of_valence_states_at_300_K_per_cm3": 1.1e+21, "valence_top_at": "near k = (0.29, 0.17, −0.16)", "distance_to_the_next_valence_band_eV": 0.0}, "structure": {"cell": {"a": 7.743, "b": 10.236, "c": 10.166, "alpha": 95.57, "beta": 102.99, "gamma": 96.59}, "sites": [["C", "2i", 0.0033, 0.0112, 0.1774], ["C", "2i", 0.0174, 0.6373, 0.7463], ["C", "2i", 0.0313, 0.7672, 0.7145], ["C", "2i", 0.0578, 0.5572, 0.18], ["C", "2i", 0.0666, 0.4306, 0.7401], ["C", "2i", 0.0791, 0.14, 0.2371], ["C", "2i", 0.0876, 0.4265, 0.1752], ["C", "2i", 0.1085, 0.9248, 0.1318], ["C", "2i", 0.1455, 0.8075, 0.6324], ["C", "2i", 0.1724, 0.9286, 0.5794], ["C", "2i", 0.2625, 0.1802, 0.2504], ["C", "2i", 0.2868, 0.9145, 0.4941], ["C", "2i", 0.2907, 0.9647, 0.1451], ["C", "2i", 0.328, 0.7847, 0.4971], ["C", "2i", 0.3667, 0.0932, 0.2044], ["C", "2i", 0.409, 0.8735, 0.1026], ["C", "2i", 0.4233, 0.6546, 0.0131], ["H", "2i", 0.0473, 0.8265, 0.0832], ["H", "2i", 0.1176, 0.6354, 0.134], ["H", "2i", 0.1116, 0.0152, 0.6014], ["H", "2i", 0.139, 0.0197, 0.8374], ["H", "2i", 0.1759, 0.381, 0.1226], ["H", "2i", 0.3234, 0.2785, 0.2996], ["H", "2i", 0.3355, 0.9861, 0.4351], ["H", "2i", 0.3273, 0.5709, 0.9568], ["H", "2i", 0.5086, 0.1229, 0.2148], ["H", "2i", 0.4994, 0.3723, 0.8922], ["H", "2i", 0.5123, 0.6896, 0.951], ["B", "2i", 0.2607, 0.5761, 0.6164], ["O", "2i", 0.3173, 0.7549, 0.0435], ["O", "2i", 0.4302, 0.0998, 0.8797], ["N", "2i", 0.114, 0.5459, 0.6964], ["N", "2i", 0.245, 0.7197, 0.5796], ["Cl", "2i", 0.1569, 0.2917, 0.7046], ["Cl", "2i", 0.4663, 0.714, 0.4132], ["F", "2i", 0.2316, 0.4867, 0.5011], ["F", "2i", 0.4284, 0.5729, 0.7015]], "relaxed_in": "r²SCAN+rVV10", "starting_structure": "a measured one from the Crystallography Open Database"}, "ground_state": {"method": "r²SCAN+rVV10", "program": "dft", "energy_above_hull_meV_per_atom": 299, "magnetic_order": "none"}, "notes_on_the_results": {"notes": ["Holes, whose edge lies at a point near k = (0.29, 0.17, −0.16): 17.2 mₑ at 12° from [11−1], 25.4 at 22° from [111] and 94 at 14° from [1−10], with a harmonic mean of 27.8. Their density-of-states mass, with all bands and valleys, is 12.4 mₑ. At the edge's own wavevector, the next band lies 0.15 eV lower. Among the states within 0.1 eV of the edge, that vertical distance falls to zero.", "The remaining notes are on the crystal's structure and ground state.", "In our tests on crystals of molecules, so narrow a gap in r²SCAN+rVV10 was typically 25 to 40% narrower than HSE06's, which may itself be too narrow."], "on_the_method": {"known_error": "We have no test on crystals of molecules or on bands as narrow as its electrons' and holes', whose masses depend strongly on the functional, and whose real carriers often hop as small polarons."}}, "run_times": {"this_property": ["r²SCAN+rVV10 single point with band energies, 6 runs (74 atoms, 12 k-points): from 10 s (bands at 2 k-points) to 66 s (bands at 320 k-points) on 16 vCPUs (AMD EPYC), summing to 3.4 min.", "BoltzTraP2, band interpolation and Boltzmann transport (74 atoms, 4 bands, 361 irreducible k-points): 4 s on 4 vCPUs (AMD EPYC).", "Together these used 55 vCPU-minutes."]}}